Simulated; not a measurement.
{"formula": "LaRu4P4", "space_group": "P4/mmm", "property": "orbital make-up of the electronic states", "method": {"name": "r²SCAN, with Löwdin's projections of the states", "program": "our DFT code", "known_error": "In our tests on 61 crystals, our DFT code and VASP agreed within 0.05 eV on a centre and 1 point on a share nine times in ten, but another choice of orbitals often changes a share by 10 to 60% of itself, and typically moves a centre by 0.1 eV, or by 0.3 for an early metal's d and 0.7 for a metal's p."}, "notes": ["Our DFT code projects the states on free atoms' orbitals, made orthogonal by Löwdin's method, and our own script averages over energy, so counts and shares are approximate.", "A shell's centre is the mean energy of the middle 80% of its filled states, over all its element's atoms, and its marks are the means around their 10% and 90% points. Its count includes its share of the bonds, so a formally empty shell has one too.", "Energies are from the Fermi level, and states are counted down to −12 eV, or −17 for La 5d and P 3p. A shell may have gaps between its marks, so its centre is a mean and needn't be a level. Weight in a distant band can pull a mark far out, and the centre too.", "Densities of states are of both spins, and are converged to about 5%, except beside narrow peaks and in dips. Those at the Fermi level are averaged over about 0.1 eV, so beside a steep edge they take in its tail.", "The rest of the states lies in shells that aren't named, such as most elements' outer s, or in no orbital, as between the atoms. Most metals' empty p shells aren't projected on, so their neighbours' counts and shares take in part of that weight.", "The d shell of La is wide enough to take in part of the neighbours' states, so its weight in the filled states and at the Fermi level can be too high.", "The f shell of La is empty in the free atom, so its count is mixed in from other states, and its weight in the filled states and at the Fermi level depends much on the projection."], "structure": {"cell": {"a": 4.018, "c": 9.989}, "sites": [["La", "1a", 0, 0, 0], ["Ru", "4i", 0, 0.5, 0.2743], ["P", "2g", 0, 0, 0.3877], ["P", "2h", 0.5, 0.5, 0.1641]], "relaxed_in": "r²SCAN", "starting_structure": "a calculated one from the Open Quantum Materials Database"}, "values": {"filled_shells": {"La 5d": {"electrons_per_atom": 2.0, "centre_eV": -3.28, "lower_mark_eV": null, "upper_mark_eV": -0.6}, "La 4f": {"electrons_per_atom": 0.2, "centre_eV": -2.11, "lower_mark_eV": -5.5, "upper_mark_eV": -0.3}, "Ru 4d": {"electrons_per_atom": 7.4, "centre_eV": -3.06, "lower_mark_eV": -6.0, "upper_mark_eV": -1.0}, "P 3p": {"electrons_per_atom": 3.3, "centre_eV": -4.9, "lower_mark_eV": -6.8, "upper_mark_eV": -2.2}}, "states_at_the_fermi_level_per_eV_per_atom": 0.44, "mean_states_per_eV_per_atom_in_ranges_from_the_fermi_level": {"−1.5 to 0 eV": 0.59, "−0.3 to 0 eV": 0.39, "0 to 0.3 eV": 0.46, "0 to 1.5 eV": 0.61}, "shares_at_the_fermi_level_percent": {"Ru 4d": 47, "P 3p": 17, "La 5d": 16, "La 4f": 3, "the rest": 17}, "states_at_the_fermi_level_per_eV_per_atom_of_its_element": {"La 5d": 0.62, "La 4f": 0.12, "Ru 4d": 0.46, "P 3p": 0.17}}, "ground_state": {"method": "r²SCAN", "program": "our DFT code", "energy_above_hull_meV_per_atom": 55, "magnetic_order": "none"}, "notes_on_the_results": {"notes": ["Part of La 5d lies far down, among the s bands, which pull its lower mark down to −8.8 eV, so that isn't given as a value.", "Within 1.5 eV of the Fermi level the density of states, per eV and atom and averaged over about 0.1 eV, is highest (1.35) at the upper end of that range. Within 1.5 eV of the Fermi level it is lowest (0.33) at −0.30 eV."]}, "run_times": {"this_property": ["Our DFT code, r²SCAN single point with density of states (9 atoms, 324 k-points, 1,792-point k-mesh for the density of states): 13 s on 16 vCPUs (AMD EPYC)."]}}